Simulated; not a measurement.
{"formula": "SmRh3C", "space_group": "Pm-3m", "property": "surface energy and work function", "of": {"face": "(1 0 0)", "terminations": ["SmRh, with Rh2C at 2.09 Å beneath it as cut", "Rh2C, with SmRh at 2.09 Å beneath it as cut"]}, "method": {"name": "r²SCAN on a slab", "program": "our DFT code", "known_error": "In our r²SCAN tests, work functions were 0.2 eV too low on average and up to 0.7 (37 faces of 16 crystals), and five elements' mean surface energies within 21% of measurement; compounds' are untested."}, "notes": ["The surface stress is rough: in our test on one face of a metal, it went from 0.8 to 1.9 N/m with the mesh and the thickness.", "The cut breaks 22.9 Rh–Rh (2.96 Å), 22.9 Sm–Rh (2.96 Å) and 5.7 Rh–C (2.09 Å) bonds per nm², for the two new faces together.", "The slab's two sides differ, so its energy and stress are their means, and any pair of numbers is in the order of the terminations.", "The slab is bare and stoichiometric. A learned potential (PET-OMat) chose its cut and starting positions, from which r²SCAN relaxed it, with its middle held. A reconstruction may have been missed, and no other thickness was tried.", "The remaining notes are on the crystal's structure and ground state.", "Sm is calculated as trivalent, with its 4f electrons held in the core, so their moment and levels are left out. Its PAW file is pslibrary's, regenerated with an added f projector that was set by agreement with VASP."], "values": {"mean_surface_energy_J_per_m2": 1.79, "work_function_eV": [3.43, 5.27], "mean_tensile_surface_stress_averaged_over_directions_N_per_m": 3.5, "outer_atoms_move_out_from_slab_middle_A": [{"Sm": 0.06, "Rh": -0.11}, {"Rh": -0.1, "C": 0.03}]}, "structure": {"cell": {"a": 4.18}, "sites": [["Sm", "1a", 0, 0, 0], ["Rh", "3c", 0, 0.5, 0.5], ["C", "1b", 0.5, 0.5, 0.5]], "relaxed_in": "r²SCAN", "starting_structure": "a calculated one from the Materials Project", "slab": {"atoms": 20, "thickness_A": 16.7, "surface_cell": {"a": 4.18, "b": 4.18, "gamma": 90.0}}}, "ground_state": {"method": "r²SCAN", "program": "our DFT code", "energy_above_hull_meV_per_atom": 0, "magnetic_order_without_4f_moments": "none"}, "run_times": {"this_property": ["The learned potential PET-OMat, first guess at the structure, which DFT may not use (5 atoms): 7 s on 4 vCPUs (AMD EPYC).", "The learned potential PET-OMat, screening and relaxations of candidate slabs, 3 runs (at most 112 atoms): from 27 s (1 face) to 96 s (7 faces) on 16 vCPUs, summing to 2.6 min.", "Our DFT code, r²SCAN relaxation in a fixed cell, 5 runs (cell with vacuum): from 21 s (20 atoms, 81 k-points, 5 steps) to 2.2 min (60 atoms, 28 k-points, 6 steps) on 16 vCPUs (AMD EPYC), summing to 5.1 min.", "Our DFT code, r²SCAN single point, 7 runs: from 18 s (10 atoms, 1,540 k-points) to 1.8 min (60 atoms, 60 k-points, cell with vacuum) on 16 vCPUs (AMD EPYC), summing to 5.1 min.", "Our DFT code, r²SCAN single point, 3 runs (5 atoms): from 17 s (2,704 k-points) to 39 s (2,700 k-points) on 4 vCPUs (AMD EPYC), summing to 90 s.", "Together these used 3.5 vCPU-hours.", "These runs were for 5 cuts of its faces together."]}}